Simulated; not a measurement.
{"formula": "RuAgZn2", "space_group": "P4/mmm", "property": "Mössbauer parameters", "of": {"nucleus": "99Ru"}, "method": {"name": "r²SCAN", "program": "dft", "known_error": "In our tests its isomer shifts missed 11 measured ones by 0.06 mm/s on average, of a range of 1.9."}, "notes": ["The parameters are for atoms at rest. Velocities are for the γ ray of 89.4 keV. The coupling is eQVzz, for the excited level's tabulated quadrupole moment Q of +231 mb (Stone, IAEA, INDC(NDS)-0833, 2021).", "The isomer shift is against Ru metal, from the density at the nucleus by a straight line that is fitted to the measured shifts of 11 sites. Four of those are complex ions, which we calculated in salts of our own choice. We haven't compared this nucleus's calculated couplings with measured ones."], "structure": {"cell": {"a": 4.16, "c": 3.272}, "sites": [["Ru", "1a", 0, 0, 0], ["Ag", "1c", 0.5, 0.5, 0], ["Zn", "2e", 0, 0.5, 0.5]], "relaxed_in": "r²SCAN", "starting_structure": "a calculated one from the Alexandria database"}, "values": {"sites": {"Ru": {"isomer_shift_mm_per_s": -0.71, "quadrupole_coupling_mm_per_s": -0.03, "Vzz_1e21_V_per_m2": -0.34, "asymmetry": 0, "Vzz_axis": "along c"}}}, "ground_state": {"method": "r²SCAN", "program": "dft", "energy_above_hull_meV_per_atom": 62, "magnetic_order": "none"}, "notes_on_the_results": {"notes": ["By Löwdin's projections, Ru's d orbitals hold 8.00 electrons, and dxy + dx²−y² − (dxz + dyz)/2 − dz² is +0.14, with z along the axis of Vzz. These counts move charge from anions to cations, so they compare only between sites with like neighbours, and to about 0.03 electron. A positive imbalance makes Vzz more positive, but uneven p orbitals, which aren't counted, often outweigh it."]}, "run_times": {"this_property": ["r²SCAN single point with electric field gradients (4 atoms, 17,328 k-points): 14 s on 16 vCPUs (AMD EPYC).", "r²SCAN single point with electric field gradients (4 atoms, 6,664 k-points): 26 s on 4 vCPUs (AMD EPYC).", "r²SCAN single point (4 atoms, 3,718 k-points): 22 s on 4 vCPUs (AMD EPYC).", "Together these used 6.9 vCPU-minutes."]}}